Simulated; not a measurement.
{"formula": "La2FeRu2", "space_group": "Immm", "property": "band gap", "method": {"name": "HSE06, without phonons or spin–orbit coupling", "program": "dft", "known_error": "In our tests HSE06 closed several narrow gaps, of up to 0.3 eV, and an optical one of 0.75 eV. A zero can also be false where the real crystal has a lower symmetry."}, "notes": ["The remaining notes are on the crystal's structure and ground state.", "r²SCAN puts the magnetic metals Cr, Fe and Co too low in energy beside many of their compounds, so one that has been made can seem unstable, most of all where that element is among its competing phases.", "r²SCAN can give a metal moments that are too large, or that the real one lacks, and can choose the wrong order."], "caution": "The crystal's structure or ground state is in some doubt; see the notes after the results.", "values": {"band_gap_eV": 0.0}, "structure": {"cell": {"a": 4.029, "b": 6.022, "c": 8.727}, "sites": [["La", "4i", 0, 0, 0.2973], ["Fe", "2b", 0, 0.5, 0.5], ["Ru", "4g", 0, 0.2502, 0]], "relaxed_in": "r²SCAN", "starting_structure": "a calculated one from the Alexandria database"}, "ground_state": {"method": "r²SCAN", "program": "dft", "energy_above_hull_meV_per_atom": 61, "band_gap_eV": 0.0, "magnetic_order": "antiferromagnetic"}, "notes_on_the_results": {"notes": ["The remaining notes are on the crystal's structure and ground state.", "A non-collinear magnetic order, of which none was calculated, is likely to be lower.", "In its magnetic order, a distortion strains the crystal by up to 1.3% and shifts atoms by up to 0.04 Å, which is averaged out in the structure that is given."]}, "run_times": {"this_property": ["HSE06 single point with band energies (10 atoms, 75 k-points, bands at 11 k-points, spin-polarised): 89 s on 16 vCPUs (AMD EPYC).", "HSE06 single point (10 atoms, 75 k-points, spin-polarised): 60 s on 16 vCPUs (AMD EPYC).", "Together these used 40 vCPU-minutes."]}}